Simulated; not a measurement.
{"formula": "Ni2B", "space_group": "Fddd", "property": "Bader charges", "method": {"name": "r²SCAN, with Bader's analysis of the density", "program": "our DFT code", "known_error": "In our tests on over 100 crystals, our DFT code's and VASP's mean charges of an element differed by 0.01 e in the median, and by about 0.3 e at most, in perchlorates, where our DFT code's match a calculation with all the electrons."}, "notes": ["A Bader charge is not an oxidation state: in a salt it's usually smaller, and in an alloy it also counts how the atoms share the space.", "Our own script averages the atoms' charges, and gives any maximum of the density on a bond between two like atoms of a non-metal or metalloid to those atoms.", "Electrons between the atoms, as in an electride, count as an atom's unless the density has a maximum there."], "structure": {"origin_choice": 2, "cell": {"a": 4.061, "b": 7.22, "c": 13.979}, "sites": [["Ni", "16f", 0.125, 0.2893, 0.125], ["Ni", "16g", 0.125, 0.125, 0.541], ["B", "16g", 0.125, 0.125, 0.0009]], "relaxed_in": "r²SCAN", "starting_structure": "a calculated one from the Alexandria database"}, "values": {"mean_charges_e": {"Ni": 0.11, "B": -0.22}, "mean_basin_volumes_Å3": {"Ni": 9.4, "B": 6.8}}, "ground_state": {"method": "r²SCAN", "program": "our DFT code", "energy_above_hull_meV_per_atom": 24, "magnetic_order": "none"}, "notes_on_the_results": {"notes": ["The remaining notes are on the crystal's structure and ground state.", "The crystal lies 24 meV per atom above another structure of this formula, a measured one (COD 1511265) in space group I4/mcm."]}, "run_times": {"this_property": ["Our DFT code, r²SCAN single point with Bader charges (12 atoms, 1,029 k-points): 18 s on 16 vCPUs (AMD EPYC)."]}}